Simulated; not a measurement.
{"formula": "Pb4(BO3)2(SO4)", "space_group": "P2_1/c", "property": "relaxed structure and ground state", "method": {"name": "PBE+D3", "program": "dft", "in_general": "The crystal is relaxed with density functional theory in a plane-wave PAW code, using PBE+D3, with spin. That is PBE, a GGA functional, with the D3(BJ) correction for dispersion forces. DFT starts from a learned potential's guess (PET-MAD or PET-OMat) where that lies near the starting structure, and from the starting structure too where the guess goes far. A few collinear magnetic orders are tried wherever a moment survives, and the relaxation keeps the starting symmetry unless such an order lowers it. All this is at 0 K, for perfectly ordered crystals, without zero-point energy, spin–orbit coupling or a Hubbard U.", "caveats": ["Spin–orbit coupling, which is left out, may narrow this gap. In our tests on 186 insulators with lead, pooled over methods from PBE and r²SCAN to hybrids and G₀W₀, it took 0.3 eV off the gap in the median, and up to 1.4."]}, "values": {"volume_Å3_per_atom": 14.9, "density_g_per_cm3": 6.83, "formation_energy_eV_per_atom": -1.697, "band_gap_eV": 2.99, "least_direct_gap_eV": 3.14, "magnetic_order": "none"}, "structure": {"cell": {"a": 6.978, "b": 16.034, "c": 9.661, "beta": 110.33}, "sites": [["Pb", "4e", -0.0005, 0.1813, 0.4249], ["Pb", "4e", 0.1404, 0.0613, 0.7955], ["Pb", "4e", 0.3501, 0.071, 0.2024], ["Pb", "4e", 0.4495, 0.6717, 0.908], ["B", "4e", 0.2049, 0.2457, 0.2293], ["B", "4e", 0.2635, 0.5029, 0.9987], ["S", "4e", 0.2814, 0.6313, 0.5077], ["O", "4e", 0.057, 0.2008, 0.7433], ["O", "4e", 0.0813, 0.596, 0.5012], ["O", "4e", 0.1821, 0.5077, 0.8451], ["O", "4e", 0.23, 0.0666, 0.573], ["O", "4e", 0.2613, 0.2447, 0.1063], ["O", "4e", 0.2835, 0.1838, 0.3367], ["O", "4e", 0.2963, 0.7224, 0.5491], ["O", "4e", 0.3071, 0.6219, 0.3611], ["O", "4e", 0.38, 0.5693, 0.074], ["O", "4e", 0.4505, 0.5872, 0.626]], "relaxed_in": "PBE+D3", "starting_structure": "a measured one from the Crystallography Open Database", "before_relaxation": {"space_group": "P2_1/c", "cell": {"a": 6.936, "b": 15.878, "c": 9.605, "beta": 110.77}, "sites": [["Pb", "4e", 0.0065, 0.1779, 0.4249], ["Pb", "4e", 0.1447, 0.0603, 0.7964], ["Pb", "4e", 0.3497, 0.0714, 0.2047], ["Pb", "4e", 0.4379, 0.6756, 0.9053], ["B", "4e", 0.2041, 0.2479, 0.2257], ["B", "4e", 0.263, 0.5039, 0.9989], ["S", "4e", 0.2847, 0.6338, 0.512], ["O", "4e", 0.0576, 0.1973, 0.7388], ["O", "4e", 0.0853, 0.5986, 0.4966], ["O", "4e", 0.1791, 0.5066, 0.8438], ["O", "4e", 0.2309, 0.0648, 0.5754], ["O", "4e", 0.2607, 0.2471, 0.1042], ["O", "4e", 0.2796, 0.1848, 0.3329], ["O", "4e", 0.2956, 0.7232, 0.5596], ["O", "4e", 0.3177, 0.631, 0.369], ["O", "4e", 0.3844, 0.5701, 0.0724], ["O", "4e", 0.4489, 0.589, 0.6284]]}}, "measured": ["Measured at 294 K: a = 6.936 Å, b = 15.878 Å, c = 9.605 Å and β = 110.77° (Ruan et al., Journal of Solid State Chemistry, 2018; COD 1561146). The relaxed volume is 2.5% larger. In the measured cell, the relaxed fractional coordinates put every atom within 0.17 Å of its measured place."], "notes_on_the_results": {"notes": ["Relaxed Pb₄(BO₃)₂(SO₄): space group P2_1/c, 68 atoms in the primitive cell, 14.90 Å³ per atom, 6.83 g/cm³", "Neighbours: Pb1 has 7 O at 2.36 to 3.00 Å [1 more O at 3.20 Å]. Pb2 and Pb4 have 5 O at 2.32 to 2.94 Å [more O from 3.04 Å]. Pb3 has 7 O (3 at 2.32 to 2.45 and 4 at 2.79 to 3.00 Å) [1 more O at 3.45 Å]. B1 and B2 have 3 O at 1.37 to 1.40 Å. S has 4 O (1 at 1.49, 2 at 1.50 and 1 at 1.51 Å). O1 has 1 B at 1.38 Å and 3 Pb (1 at 2.32, 1 at 2.70 and 1 at 2.98 Å). O2, O8 and O10 have 1 S at 1.49 to 1.50 Å and 2 Pb at 2.72 to 3.00 Å. O3 and O9 have 1 B at 1.38 to 1.39 Å and 2 Pb at 2.32 to 2.46 Å. O4 and O6 have 1 B at 1.39 to 1.40 Å and 3 Pb at 2.36 to 2.76 Å. O5 has 1 B at 1.37 Å and 3 Pb (1 at 2.36, 1 at 2.47 and 1 at 2.93 Å). O7 has 1 S at 1.51 Å and 2 Pb at 2.63 and 2.66 Å. The shortest Pb–B distance is 2.93 Å and Pb–Pb 3.62 Å.", "Formation energy: −1.697 eV per atom, from fcc Pb (space group Fm-3m), α-rhombohedral B (space group R-3m), orthorhombic S₈ (space group Fddd) and O₂ molecules.", "Magnetism: no moments survive from a start with parallel spins.", "Band gap (PBE+D3): 2.99 eV, indirect, from the zone-boundary point k = (0, 0.5, 0.5) to Γ. The least direct gap is 3.14 eV, at Γ. Spin–orbit coupling, which is left out, may narrow this gap. In our tests on 186 insulators with lead, pooled over methods from PBE and r²SCAN to hybrids and G₀W₀, it took 0.3 eV off the gap in the median, and up to 1.4. Here k is in the reciprocal axes of the conventional cell."]}, "run_times": {"this_calculation": ["The learned potential PET-MAD, first guess at the structure, which DFT may not use (68 atoms): 17 s on 4 vCPUs (Intel Xeon).", "PBE+D3 single point (68 atoms, 12 k-points, spin-polarised): 29 s on 16 vCPUs (Intel Xeon).", "PBE+D3 relaxation, 2 runs (68 atoms): 53 s (12 k-points, 10 steps) and 62 s (40 k-points, 3 steps) on 16 vCPUs (Intel Xeon).", "PBE+D3 single point with band energies, 2 runs (68 atoms, 12 k-points): 40 s (bands at 25 k-points) and 53 s (bands at 49 k-points) on 16 vCPUs (Intel Xeon).", "s-dftd3, D3 dispersion energies at several volumes (68 atoms): 1 s on 4 vCPUs (Intel Xeon).", "Together these used 64 vCPU-minutes."]}}